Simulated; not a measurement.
{"material": "amorphous SiO₂/largely crystalline HfO₂ with an oxide layer of 75% Zr and 25% Dy", "family": "dipole layers between amorphous silica and largely crystalline hafnia", "design": {"dopant": "Dy", "codopant": "Zr", "share": 75}, "added_cations_1e14_per_cm2": {"Dy": 1.81, "Zr": 5.44}, "method": "Learned potentials made this structure. NEP89 quenched the two films, and PET-MAD relaxed them, and then, with every mass set to 25 u, melted the middle of the stack at 5000 K, held it at 3200 K for 4.5 ps, cooled it to 1400 K in 9 ps and then to 100 K, and relaxed it. r²SCAN in our DFT code at 500 eV (PAW, Γ point, dipole correction) then relaxed it for up to 12 steps, towards 0.12 eV/Å. Atoms tagged 0 stayed where the potentials put them, and those tagged 2 moved as one body. The undoped stacks' and crystalline oxides' values were calculated beforehand in our DFT code, with the same PAW files. A threshold shift is the vacuum step of a blank, which is the same stack with a layer of HfO₂, less this stack's. The learned potential is poor for open 4f shells, so it melted Y in place of Dy, and only the DFT relaxation tells the two apart. There Dy is trivalent, with its 4f electrons held in the core, so their levels are left out of the gap.", "check_against_measurements": "This method missed its check: for six elements, differences between mean shifts were 0.32 V off, where 0.25 was allowed and predicting no change gives 0.44. That supports a large change's direction, and not its size. The other quantities are unchecked. Measured with Dy alone, in other stacks: about −0.25 V from a 1 nm cap, of which an unknown share reached the interface (Van Elshocht et al., Journal of Vacuum Science and Technology B 27, 209, 2009). No measured shift was compared for Zr.", "limits": "There is no silicon channel, gate metal or fixed charge, and the layer was put at the interface by hand. The potentials have no explicit long-range electrostatics. PET-MAD's energies favour large dipoles more than r²SCAN's do, so it probably exaggerates differences between layers. The slab's free faces can set its gap. The melt's height is fixed by an assumed volume for each oxide, which the added thickness mostly repeats.", "note": "This is one small glass. Its step scatters from glass to glass by 0.6 to 1.2 V, depending on the layer, so only the mean of many is a prediction. A state's shares are as our DFT code divides it among the atoms, and another division would give other shares.", "caution": "Some of these results are doubtful; see the notes after them.", "zero_of_the_shifts": "The blank only adds HfO₂ to HfO₂, which should shift nothing, yet its vacuum step lies 0.26 ± 0.05 V from that of the stack with no layer, for an unknown cause. So the zero of these shifts is unsure by about that much, and those from the blank were mostly more negative than the measured ones. This layer's mean shift is negative from the blank and positive from the stack with no layer, so the calculation doesn't show which way it moves a threshold.", "threshold_shift_of_all_cells_V": {"mean": -0.199, "standard_error": 0.063, "cells": 128, "mean_from_the_stack_with_no_layer": 0.065}, "r2SCAN": {"vacuum_step_hafnia_less_silica_eV": -1.141, "slab_gap_eV": 4.393, "highest_filled_state_shares": {"O": 0.95, "Si": 0.01, "Hf": 0.01, "Zr": 0.03, "Dy": 0.0}, "lowest_empty_state_shares": {"O": 0.38, "Si": 0.0, "Hf": 0.61, "Zr": 0.01, "Dy": 0.0}, "threshold_shift_V": 0.594, "largest_force_left_eV_per_angstrom": 0.098, "dopants": {"Dy": {"effective_coordination_number": 4.75, "oxygen_bond_angstrom": 2.237, "share_of_its_oxygens_on_Si": 0.5, "share_of_its_oxygens_on_Hf": 0.5}, "Zr": {"effective_coordination_number": 4.9, "oxygen_bond_angstrom": 2.061, "share_of_its_oxygens_on_Si": 0.63, "share_of_its_oxygens_on_Hf": 0.48}}, "Si_O_Si_bridges": 36, "oxygens_on_one_Si": 24, "O_O_bonds": 0}, "structure_from_the_learned_potentials": {"cell_angstrom": [10.5, 10.5, 29.0], "elements": "O O Si Si O O O O O Si O O O Si Si Si O O Si O Si O O Si O Si O Si O O O O O O O Si Si O Si O Si Si Si O O O Si Si O Si O O O O Si O O Si O O O O O O Si O O O O O Si O Hf O O O O Hf Hf Hf O O O O O Hf O Hf O Hf O O O O Hf Hf O O Hf O O O Hf Hf Hf O O O O Hf O O Hf O O Hf Hf O O O O O O O O Hf O Hf O O O O Hf O O O Hf Hf O Hf O O Hf O Zr Zr O Dy O Zr Zr O O O O O O O O O O Zr Zr O Dy O O", "tags": "01011100010100111110101100111011011000000010000101000001101110110101001122121222111121212111222212121112122211222112112212211112111212212221121211111111111111111111111", "positions_angstrom": [[4.548, 9.423, 6.174], [9.759, 3.562, 9.256], [1.286, 8.733, 8.783], [3.662, 1.94, 9.85], [1.425, 7.802, 14.132], [1.506, 3.754, 13.339], [8.358, 1.677, 8.344], [8.595, 7.397, 7.638], [8.01, 4.345, 7.45], [3.822, 6.296, 10.1], [7.079, 8.586, 5.685], [10.092, 4.614, 11.445], [4.397, 6.359, 8.561], [4.321, 5.8, 7.065], [5.744, 5.331, 16.454], [3.394, 3.952, 15.227], [6.941, 2.182, 12.33], [6.671, 8.094, 11.625], [8.295, 8.113, 11.759], [0.946, 1.65, 8.326], [9.345, 7.293, 9.091], [2.76, 8.645, 8.096], [6.47, 1.324, 9.807], [5.601, 7.039, 12.29], [8.089, 6.135, 5.458], [7.242, 4.876, 6.105], [8.578, 1.046, 14.122], [6.404, 2.6, 10.849], [7.126, 4.74, 15.792], [6.336, 0.711, 5.202], [5.091, 6.068, 11.087], [4.796, 2.905, 10.631], [6.229, 2.314, 7.242], [0.932, 1.563, 14.874], [4.311, 7.936, 12.815], [0.662, 1.818, 6.716], [0.393, 9.435, 6.109], [3.767, 2.085, 8.176], [6.037, 2.273, 5.644], [2.039, 2.406, 6.14], [8.977, 3.139, 7.913], [6.831, 1.205, 8.242], [8.497, 2.153, 12.93], [0.237, 0.528, 5.81], [6.647, 10.227, 7.621], [4.456, 2.57, 5.503], [3.451, 2.866, 6.759], [8.539, 9.915, 14.258], [1.895, 8.942, 5.667], [8.944, 4.507, 10.339], [9.952, 2.892, 6.631], [6.951, 3.549, 5.133], [3.434, 4.455, 7.041], [9.718, 8.455, 5.515], [8.378, 7.651, 6.05], [6.32, 6.177, 13.446], [2.171, 2.312, 10.532], [3.227, 8.516, 6.522], [2.021, 3.815, 16.19], [8.721, 5.939, 9.67], [3.904, 0.393, 10.291], [3.613, 6.975, 6.194], [4.1, 9.247, 15.251], [2.7, 5.175, 10.431], [6.135, 9.835, 6.124], [8.94, 8.414, 10.243], [0.512, 7.299, 8.96], [8.8, 6.752, 12.446], [0.296, 9.447, 7.722], [5.799, 5.492, 6.499], [8.585, 7.421, 18.269], [1.339, 9.626, 10.163], [1.489, 0.199, 22.338], [5.324, 8.954, 21.858], [4.265, 7.501, 19.154], [0.121, 0.203, 23.81], [10.287, 5.487, 15.044], [9.326, 1.949, 23.438], [1.489, 7.199, 22.336], [9.326, 8.948, 23.44], [9.537, 1.838, 11.735], [1.143, 1.935, 18.245], [1.307, 0.309, 20.258], [3.742, 2.277, 18.678], [5.369, 7.202, 23.816], [5.31, 5.633, 19.759], [8.181, 0.199, 23.866], [2.274, 3.704, 18.286], [2.601, 1.949, 22.054], [10.219, 5.442, 19.723], [6.486, 7.194, 20.29], [8.765, 5.786, 18.138], [0.122, 7.202, 23.811], [8.181, 3.7, 23.865], [4.074, 8.948, 23.441], [6.738, 7.2, 22.343], [9.507, 2.856, 16.536], [0.074, 5.455, 21.853], [2.438, 6.989, 18.49], [7.849, 1.95, 22.054], [7.14, 9.615, 15.009], [6.723, 0.216, 20.208], [0.23, 3.538, 14.878], [1.489, 3.7, 22.337], [5.837, 8.822, 16.23], [8.18, 7.198, 23.867], [5.37, 0.201, 23.815], [7.85, 5.45, 22.053], [9.205, 3.573, 19.394], [5.579, 1.844, 19.616], [7.852, 8.949, 22.054], [5.37, 3.701, 23.817], [4.073, 5.449, 23.443], [4.203, 0.053, 19.938], [1.192, 3.674, 20.171], [4.074, 1.948, 23.443], [5.64, 9.04, 19.585], [8.54, 7.243, 15.276], [0.075, 8.954, 21.854], [5.323, 5.454, 21.859], [1.19, 7.075, 20.177], [0.121, 3.701, 23.809], [2.929, 3.7, 23.865], [7.454, 3.828, 10.49], [3.468, 5.144, 19.027], [10.358, 1.931, 19.792], [2.136, 7.16, 16.513], [6.738, 0.198, 22.343], [6.132, 3.738, 20.249], [5.227, 6.835, 16.061], [9.679, 0.212, 18.89], [2.929, 0.199, 23.865], [2.733, 0.372, 18.653], [0.074, 1.954, 21.852], [2.602, 8.95, 22.05], [9.958, 8.138, 17.623], [9.325, 5.449, 23.439], [6.738, 3.7, 22.343], [5.323, 1.955, 21.859], [2.769, 0.671, 14.807], [5.187, 9.87, 17.752], [2.928, 7.199, 23.864], [0.125, 9.02, 19.65], [2.601, 5.45, 22.052], [8.007, 3.76, 17.599], [0.071, 7.479, 15.579], [2.184, 0.18, 16.675], [10.416, 0.714, 16.6], [6.216, 5.229, 18.014], [1.485, 4.027, 11.453], [3.244, 7.361, 14.691], [1.004, 5.38, 18.232], [3.138, 7.709, 10.437], [6.849, 2.298, 18.104], [8.911, 3.553, 13.723], [9.17, 7.484, 19.836], [9.836, 9.548, 15.2], [3.389, 5.334, 14.382], [1.869, 8.973, 18.65], [7.198, 8.194, 17.936], [3.671, 2.44, 14.673], [8.215, 5.731, 14.101], [3.172, 9.433, 11.404], [4.547, 4.243, 16.364], [0.126, 1.012, 10.086], [8.702, 9.353, 12.736], [2.562, 10.352, 13.01]]}, "structure_after_r2SCAN": {"cell_angstrom": [10.5, 10.5, 29.0], "elements": "O O Si Si O O O O O Si O O O Si Si Si O O Si O Si O O Si O Si O Si O O O O O O O Si Si O Si O Si Si Si O O O Si Si O Si O O O O Si O O Si O O O O O O Si O O O O O Si O Hf O O O O Hf Hf Hf O O O O O Hf O Hf O Hf O O O O Hf Hf O O Hf O O O Hf Hf Hf O O O O Hf O O Hf O O Hf Hf O O O O O O O O Hf O Hf O O O O Hf O O O Hf Hf O Hf O O Hf O Zr Zr O Dy O Zr Zr O O O O O O O O O O Zr Zr O Dy O O", "tags": "01011100010100111110101100111011011000000010000101000001101110110101001122121222111121212111222212121112122211222112112212211112111212212221121211111111111111111111111", "positions_angstrom": [[4.548, 9.423, 6.174], [9.754, 3.624, 9.243], [1.286, 8.733, 8.783], [3.632, 1.954, 9.836], [1.399, 7.971, 13.894], [1.497, 3.938, 13.187], [8.358, 1.677, 8.344], [8.595, 7.397, 7.638], [8.01, 4.345, 7.45], [3.757, 6.315, 10.063], [7.079, 8.586, 5.685], [10.006, 4.744, 11.423], [4.397, 6.359, 8.561], [4.321, 5.8, 7.065], [5.701, 5.541, 16.222], [3.367, 4.152, 14.979], [6.92, 2.272, 12.291], [6.649, 8.195, 11.426], [8.261, 8.301, 11.615], [0.946, 1.65, 8.326], [9.348, 7.333, 9.071], [2.76, 8.645, 8.096], [6.46, 1.35, 9.801], [5.596, 7.17, 12.156], [8.089, 6.135, 5.458], [7.242, 4.876, 6.105], [8.582, 1.231, 14.067], [6.367, 2.649, 10.807], [7.09, 4.947, 15.582], [6.336, 0.711, 5.202], [5.019, 6.129, 11.063], [4.76, 2.932, 10.604], [6.229, 2.314, 7.242], [0.902, 1.775, 14.669], [4.338, 8.118, 12.672], [0.662, 1.818, 6.716], [0.393, 9.435, 6.109], [3.767, 2.085, 8.176], [6.037, 2.273, 5.644], [2.039, 2.406, 6.14], [8.977, 3.139, 7.913], [6.831, 1.205, 8.242], [8.479, 2.322, 12.858], [0.237, 0.528, 5.81], [6.647, 10.227, 7.621], [4.456, 2.57, 5.503], [3.451, 2.866, 6.759], [8.496, 10.097, 14.071], [1.895, 8.942, 5.667], [8.891, 4.572, 10.294], [9.952, 2.892, 6.631], [6.951, 3.549, 5.133], [3.434, 4.455, 7.041], [9.718, 8.455, 5.515], [8.378, 7.651, 6.05], [6.334, 6.36, 13.324], [2.138, 2.304, 10.512], [3.227, 8.516, 6.522], [2.004, 4.043, 15.96], [8.659, 6.017, 9.666], [3.91, 0.406, 10.245], [3.613, 6.975, 6.194], [4.045, 9.454, 15.029], [2.672, 5.14, 10.298], [6.135, 9.835, 6.124], [8.949, 8.542, 10.123], [0.512, 7.299, 8.96], [8.828, 7.005, 12.362], [0.296, 9.447, 7.722], [5.799, 5.492, 6.499], [8.536, 7.659, 18.012], [1.316, 9.646, 10.14], [1.416, 0.454, 22.078], [5.251, 9.208, 21.599], [4.216, 7.746, 18.904], [0.047, 0.458, 23.551], [10.291, 5.698, 14.834], [9.253, 2.203, 23.178], [1.415, 7.454, 22.077], [9.253, 9.202, 23.181], [9.536, 2.013, 11.674], [1.1, 2.175, 17.978], [1.242, 0.566, 20.002], [3.694, 2.516, 18.413], [5.296, 7.457, 23.557], [5.255, 5.886, 19.509], [8.108, 0.453, 23.607], [2.23, 3.941, 18.054], [2.528, 2.204, 21.794], [10.161, 5.693, 19.467], [6.43, 7.446, 20.028], [8.723, 6.027, 17.884], [0.048, 7.457, 23.552], [8.107, 3.954, 23.605], [4.0, 9.202, 23.182], [6.664, 7.454, 22.083], [9.48, 3.069, 16.355], [0.0, 5.71, 21.594], [2.384, 7.23, 18.27], [7.776, 2.204, 21.795], [7.088, 9.775, 14.778], [6.657, 0.47, 19.951], [0.209, 3.747, 14.725], [1.415, 3.954, 22.078], [5.77, 9.034, 16.015], [8.107, 7.453, 23.608], [5.296, 0.456, 23.556], [7.776, 5.705, 21.794], [9.146, 3.822, 19.166], [5.508, 2.093, 19.364], [7.778, 9.203, 21.795], [5.296, 3.956, 23.557], [4.0, 5.703, 23.183], [4.137, 0.304, 19.695], [1.138, 3.914, 19.913], [4.001, 2.203, 23.184], [5.58, 9.293, 19.341], [8.517, 7.408, 15.169], [0.001, 9.208, 21.595], [5.25, 5.709, 21.6], [1.12, 7.314, 19.927], [0.047, 3.955, 23.55], [2.855, 3.955, 23.605], [7.406, 3.877, 10.416], [3.419, 5.39, 18.782], [10.312, 2.177, 19.528], [2.096, 7.392, 16.293], [6.665, 0.453, 22.084], [6.079, 3.985, 19.993], [5.169, 7.045, 15.85], [9.627, 0.462, 18.629], [2.856, 0.454, 23.606], [2.672, 0.612, 18.405], [0.0, 2.209, 21.592], [2.529, 9.204, 21.791], [9.924, 8.383, 17.401], [9.252, 5.704, 23.18], [6.664, 3.954, 22.083], [5.249, 2.209, 21.599], [2.726, 0.868, 14.596], [5.112, 10.112, 17.51], [2.855, 7.454, 23.604], [0.062, 9.267, 19.396], [2.528, 5.704, 21.793], [7.957, 3.982, 17.388], [0.055, 7.683, 15.368], [2.104, 0.362, 16.442], [10.337, 0.914, 16.357], [6.166, 5.457, 17.781], [1.381, 4.074, 11.304], [3.2, 7.551, 14.505], [0.948, 5.621, 17.977], [3.01, 7.692, 10.409], [6.781, 2.526, 17.852], [8.859, 3.733, 13.619], [9.103, 7.731, 19.587], [9.811, 9.701, 14.963], [3.374, 5.54, 14.145], [1.824, 9.21, 18.435], [7.154, 8.439, 17.677], [3.64, 2.632, 14.445], [8.226, 5.914, 13.958], [3.144, 9.462, 11.348], [4.522, 4.44, 16.114], [0.145, 1.011, 10.108], [8.609, 9.618, 12.516], [2.458, 10.506, 12.838]]}, "notes_on_the_results": {"known_limit": "Where our DFT code holds a lanthanide's 4f shell in the core, it uses pslibrary's PAW files with an added f projector. That projector was set by agreement with VASP, so a repeat in VASP isn't wholly independent. "}, "run_times": ["melt and quench of 2 cells with the learned potential PET-MAD, 64 runs (167 atoms): 2,020 to 5,222 s each on 4 vCPUs (AMD EPYC, Intel Xeon).", "r²SCAN relaxation in our DFT code, 128 runs (167 atoms): 122 to 805 s each on 16 vCPUs (AMD EPYC, Intel Xeon).", "HSE06 single point in our DFT code, 4 runs (167 atoms): 458 to 646 s each on 16 vCPUs (AMD EPYC)."]}